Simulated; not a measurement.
{"formula": "Zn2Ti3O8", "space_group": "P4_332", "property": "point defect", "of": {"defect": "Al on Ti's site"}, "method": {"name": "HSE06 supercell at one k-point, with the atoms held where r²SCAN left them after a search in PBEsol, and corrected for its size", "program": "VASP 6.6.1, with our DFT code for the band gap and the permittivities, and pydefect 0.10.1 for the correction", "known_error": "Only two deep acceptors' levels were checked, which were 0.06 and 0.13 eV deeper than measured; it binds localised holes less deeply than our study in r²SCAN, by up to 2 eV in the widest gaps."}, "notes": ["This Al has no valence electron left to give once the defect's charge is −1, so at +1 the further holes are on the host's atoms. Only the nearest neighbours are listed, so longer bonds may be left out.", "In such a compound of Ti, HSE06's gap may be too wide as well as too narrow, and the levels' depths err with it.", "The remaining notes are on the crystal's structure and ground state.", "In a wide-gap oxide of Ti, V, Nb, Ta, Mo or W, the gap in r²SCAN is typically 0 to 15% below the measured edge of absorption, by our tests."], "caution": "Some of these results are doubtful; see the notes after them.", "structure": {"cell": {"a": 8.375}, "sites": [["Zn", "8c", 0.2565, 0.2565, 0.2565], ["Ti", "12d", 0.125, 0.3628, 0.8872], ["O", "8c", 0.3916, 0.3916, 0.3916], ["O", "24e", 0.1071, 0.1397, 0.3911]], "relaxed_in": "r²SCAN", "starting_structure": "a calculated one from the Open Quantum Materials Database"}, "values": {"host_band_gap_eV": 4.42, "stable_charges": [1, -1], "further_charges_may_be_stable": true, "transition_levels": [{"charges": "+1/-1", "above_valence_band_eV": 1.02, "below_conduction_band_eV": 3.39}]}, "ground_state": {"method": "r²SCAN", "program": "our DFT code", "energy_above_hull_meV_per_atom": 0, "magnetic_order": "none"}, "notes_on_the_results": {"notes": ["Charges from +3 to −1 were calculated, in a supercell of 104 atoms whose images lie 11.8 Å apart. There, at one mean-value k-point, away from Γ, VASP relaxed 14 defect structures with PBEsol, and then, with r²SCAN, the best at each charge that the defect held. A relaxation stops, often at its first step in the second functional, once it is predicted to gain under 4 meV more in the first or 8 meV in the second, and that gain is counted. One that runs out of steps may have up to 50 meV left. The size correction (after Kumagai and Oba) uses a static permittivity of 23.", "VASP then ran HSE06 on three of the defect's structures and on the perfect cell, with the atoms held. Those are the states that were stable in r²SCAN or might become so, and the hybrid hasn't tested any other charge. The valence-band top is the perfect cell's highest level, moved by r²SCAN's step from its k-point to the true top, and the gap of 4.4 eV is HSE06's by our DFT code.", "As the Fermi level rises through the gap, the defect's charge goes from +1 to −1. (+1/−1) lies 1.02 eV above the valence-band top and 3.39 eV below the conduction-band bottom. It takes more than one electron at once, but there the charge 0 lies 0.10 eV higher, so near that a negative U isn't shown.", "Counting from the valence-band top, the study from r²SCAN's energies, in the same gap, has (+1/0) unsettled at 0.65 eV; (0/−1) at 1.10 eV. That study's energy at a charge of 0 isn't plain r²SCAN's, whose self-interaction tends to spread a carrier. The trapped hole's energy is taken from its orbital, as calculated in the same structure without that carrier.", "At a charge of −1, it has 6 O at 1.87 to 1.95 Å, where Ti had 6 O at 1.86 to 2.06 Å. At a charge of +1, it has 6 O at 1.82 to 1.96 Å, where Ti had 6 O at 1.86 to 2.06 Å, and lies 0.3 Å off the site, and one O atom has moved 0.9 Å off its site, and two O have formed a bond of 1.54 Å.", "At a charge of +1, HSE06 leaves a force of 1.2 eV/Å, net of any in the perfect cell, on an atom, so that state might gain up to some tenths of an eV by relaxing. With self-interaction taken out, the study in r²SCAN traps a hole 1.10 eV from the valence-band top, at a charge of 0. Methods can differ by half an eV or more on such a carrier, even on one structure.", "The remaining notes are on the crystal's structure and ground state.", "Learned potentials relaxed some other structures of this formula and put them higher, and DFT didn't calculate them, so one may still be lower."]}, "run_times": {"this_property": ["Our DFT code, r²SCAN single point (52 atoms, 3×3×3 k-mesh): 46 s on 4 vCPUs (Intel Xeon Platinum 8259CL).", "Our DFT code, HSE06 single point with band energies (52 atoms, 3×3×3 k-mesh, bands at 1 k-point): 3.3 min on 32 vCPUs (AMD EPYC).", "Our DFT code, r²SCAN single point with band energies (52 atoms, 32 k-points, bands at 4 k-points): 13 s on 16 vCPUs (AMD EPYC).", "Our DFT code, r²SCAN DFPT Γ-point phonons, permittivity and Born charges with their ground state (52 atoms, 3×3×3 k-mesh, further k-points of its own for the field's response): 6.8 min on 4 vCPUs (AMD EPYC 9R45).", "pydefect, finite-size charge corrections, 25 runs: 2 to 4 s each on 4 vCPUs (AMD EPYC), summing to 77 s.", "Its runs, timed or not, include those on the perfect crystal, and the semilocal search for the defect's structures."]}}